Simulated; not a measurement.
{"formula": "KF·2H2O", "space_group": "Pmc2_1", "property": "point defect", "of": {"defect": "F on O's site", "site": ["O", "2b", 0.5, 0.2068, 0.6048]}, "method": {"name": "HSE06 supercell at one k-point, with the atoms held where r²SCAN+rVV10 left them after a search in PBEsol, and corrected for its size", "program": "VASP 6.6.1, with our DFT code for the band gap and the permittivities, and pydefect 0.10.1 for the correction"}, "notes": ["Charges from +1 to −1 were calculated, in a supercell of 64 atoms whose images lie 9.6 Å apart. There, at one mean-value k-point, away from Γ, VASP relaxed 13 defect structures with PBEsol, and then, with r²SCAN+rVV10, the best at each charge that the defect held. A relaxation stops, often at its first step in the second functional, once it is predicted to gain under 4 meV more in the first or 8 meV in the second, and that gain is counted. One that runs out of steps may have up to 50 meV left. The size correction (after Kumagai and Oba) uses a static permittivity of 3.7 to 4.6 by axis. Of two sites it is on the one that is lowest at a charge of +1, by 0.07 eV in PBEsol. Its other charges were started only there, and on another site its levels may differ.", "Only the nearest neighbours are listed, so longer bonds may be left out.", "The remaining notes are on the crystal's structure and ground state.", "The gap in r²SCAN+rVV10 is typically 20 to 30% too narrow, by our tests."], "caution": "Some of these results are doubtful; see the notes after them.", "values": {"host_band_gap_eV": 7.27, "stable_charges": [1, -1], "transition_levels": [{"charges": "+1/-1", "above_valence_band_eV": 4.61, "below_conduction_band_eV": 2.66}]}, "structure": {"cell": {"a": 4.054, "b": 5.099, "c": 8.654}, "sites": [["K", "2a", 0, 0.1093, 0], ["O", "2a", 0, 0.3009, 0.2903], ["O", "2b", 0.5, 0.2068, 0.6048], ["H", "2b", 0.5, 0.2739, 0.7106], ["H", "2b", 0.5, 0.3621, 0.5386], ["H", "4c", 0.1906, 0.4054, 0.3228], ["F", "2b", 0.5, 0.4028, 0.893]], "relaxed_in": "r²SCAN+rVV10", "starting_structure": "a calculated one from the Materials Project"}, "ground_state": {"method": "r²SCAN+rVV10", "program": "our DFT code", "energy_above_hull_meV_per_atom": 0, "magnetic_order": "none"}, "notes_on_the_results": {"notes": ["VASP then ran HSE06 on three of the defect's structures and on the perfect cell, with the atoms held. Those are the states that were stable in r²SCAN or might become so, and the hybrid hasn't tested any other charge. The valence-band top is the perfect cell's highest level, moved by r²SCAN's step from its k-point to the true top, and the gap of 7.3 eV is HSE06's by our DFT code.", "As the Fermi level rises through the gap, the defect's charge goes from +1 to −1. (+1/−1) lies 4.61 eV above the valence-band top and 2.66 eV below the conduction-band bottom. It takes more than one electron at once (negative U), and there the charge 0 lies 1.67 eV higher.", "Counting from the valence-band top, the study from r²SCAN+rVV10's energies, in the same gap, has (+1/−1) at 4.36 eV.", "At a charge of +1, it has 2 H at 1.20 Å, where O had 2 H at 0.98 Å. At a charge of −1, it has 4 H at 1.93 to 2.67 Å and 4 K at 2.61 to 2.76 Å, where O had 2 H at 0.98 Å and 2 K at 2.74 Å, and lies 1.6 Å off the site.", "At a charge of +1 at least one starting structure didn't settle, or rearranged the whole cell, and is left out.", "HSE06 often makes so wide a gap too narrow, by a few tenths of an eV or, in the widest, by over 2 eV, so levels may lie further from one edge or both than is given, and one just inside the true gap may be missed."], "on_the_method": {"known_error": "This sort of defect wasn't checked systematically, but donors' levels deeper than 0.1 eV were 0.3 eV from measured ones on average, and anion vacancies' 0.5 eV."}}, "run_times": {"this_property": ["Our DFT code, r²SCAN single point, 2 runs (16 atoms): 8 s (48 k-points) and 15 s (210 k-points) on 4 vCPUs (AMD EPYC).", "Our DFT code, r²SCAN single point with band energies (16 atoms, 48 k-points, bands at 85 k-points): 7 s on 16 vCPUs (AMD EPYC).", "Our DFT code, r²SCAN single point with band energies, 2 runs (16 atoms, 48 k-points): 8 s (bands at 8 k-points) and 10 s (bands at 16 k-points) on 4 vCPUs (AMD EPYC).", "Our DFT code, HSE06 single point (16 atoms, 32 k-points): 20 s on 16 vCPUs (Intel Xeon).", "Our DFT code, r²SCAN single point with band energies (16 atoms, 108 k-points, bands at 4 k-points): 14 s on 4 vCPUs (Intel Xeon).", "Our DFT code, r²SCAN DFPT Γ-point phonons, permittivity and Born charges with their ground state (16 atoms, 48 k-points, further k-points of its own for the field's response): 39 s on 4 vCPUs (AMD EPYC 9R45).", "pydefect, finite-size charge corrections, 14 runs: 2 to 3 s each on 4 vCPUs, summing to 32 s.", "Its runs, timed or not, include those on the perfect crystal, and the semilocal search for the defect's structures."]}}